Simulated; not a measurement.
{"formula": "CaCu5Ga2", "space_group": "Immm", "property": "optical response and colour of a metal", "method": {"name": "r²SCAN", "program": "dft", "known_error": "In our tests on 21 metals, its reflectance near 633 nm missed the measured one by 4 percentage points in the median, but by 19 to 28 in copper, TiN and AuAl₂, and in an earlier test by 38 in VN."}, "notes": ["The spectrum is that of independent particles, without local fields or spin–orbit coupling. The free electrons' damping isn't calculated, but taken as 0.1 eV. The transitions between bands are smeared by 0.1 eV, and their lifetimes, which would smooth peaks and dips, are left out.", "A reflectance is a flat surface's at normal incidence, and the colour is that of its mirror reflection in daylight. They and ε are means over polarisations. The film is free-standing and has that mean ε, and the sunlight is AM1.5G. The sphere is far smaller than the wavelength, and a value for a range is a mean over photon energy.", "r²SCAN puts the filled d bands of Cu too high, so any transitions from them begin too low, in a true metal by some tenths of an eV.", "The lowest plasmon is taken as the first energy at which ε₁ rises through zero with an ε₂ under 2, or under 5 if that zero is sharp. The strongest peak of energy loss can lie far higher. Over 8 eV ε₁ often grazes zero, so the plasmon can be many eV wide, and another zero could have counted. Its energy hasn't been tested against measurement."], "values": {"unscreened_plasma_energy_of_free_electrons_eV": 6.02, "least_unscreened_plasma_energy_over_polarisations_eV": 5.23, "polarisation_of_plasmon_and_onset": "along a", "lowest_plasmon_eV": 12.82, "interband_onset_eV": null, "reflectance_percent": {"450 nm": 57, "550 nm": 76, "633 nm": 84, "650 nm": 84}, "permittivity_at_633_nm": {"ε1": -18, "ε2": 8.2}, "interband_ε2": {"0.5 eV": 93, "0.75 eV": 56, "1 eV": 39, "1.25 eV": 30, "1.5 eV": 21, "2 eV": 7.0, "3 eV": 6.1, "5 eV": 6.2}, "plasmonic_quality_−ε1/ε2_at_633_nm": 2.2, "colour_CIELAB": {"L*": 90, "a*": 1, "b*": 16, "C*": 16}, "sunlight_absorbed_by_an_opaque_piece_percent": 23, "daylight_through_a_10_nm_film_percent": 42, "width_of_hyperbolic_range_eV": 0.0, "absorption_of_a_small_sphere_in_water_um2_per_um3": {"400 to 700 nm": 28, "700 to 1350 nm": 2.5}, "mean_interband_ε2_from_800_to_2500_nm": 44}, "structure": {"cell": {"a": 3.763, "b": 6.78, "c": 9.654}, "sites": [["Ca", "2a", 0, 0, 0], ["Cu", "2d", 0.5, 0, 0.5], ["Cu", "8l", 0, 0.1816, 0.3672], ["Ga", "4j", 0.5, 0, 0.2478]], "relaxed_in": "r²SCAN", "starting_structure": "a calculated one from the Alexandria database"}, "ground_state": {"method": "r²SCAN", "program": "dft", "energy_above_hull_meV_per_atom": 96, "magnetic_order": "none"}, "notes_on_the_results": {"notes": ["The free electrons' plasma energy is 6.02 eV (6.7 along a, 6.1 along b and 5.2 along c). The plasmon is given for light polarised along a, where the crystal conducts best. With the transitions between bands, the lowest plasmon lies at 12.82 eV, where that polarisation's ε₁ rises through zero and ε₂, with the free electrons' part, is 0.94.", "For light polarised along a, the ε₂ of the transitions between bands is already over 1 at 0.3 eV, the lowest energy that is looked at, so no onset is given. A clear window, in which it stays under 1 just above the plasmon, is looked for only where the plasmon lies under 5 eV.", "At 633 nm, depending on the polarisation, it reflects 83% along a, 87% along b and 82% along c, a contrast of 5 points.", "The absorption of a small sphere of it in water has no strong, clear peak between 0.5 and 5 eV, but rises to 84 μm² per μm³ by 5 eV. The sphere's plasmon needs ε₁ near −3.5 and a small ε₂."]}, "run_times": {"this_property": ["r²SCAN single point with independent-particle optics (8 atoms, 540 k-points, 270-point k-mesh for the optics, 111 bands, k·p interpolation between the k-points): 2.3 min on 4 vCPUs (Intel Xeon)."]}}